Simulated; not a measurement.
{"formula": "Y3Mg3Rh2Al", "space_group": "P-62m", "property": "electric field gradients and quadrupole couplings", "method": {"name": "r²SCAN", "program": "dft", "known_error": "In our tests on 74 crystals, 83 quadrupole couplings of various elements lay typically 10% from the measured ones, and within 25% four times in five, though small ones can be far off."}, "caution": "Some of these results are doubtful; see the notes after them.", "values": {"sites": null}, "structure": {"cell": {"a": 7.322, "c": 4.177}, "sites": [["Y", "3f", 0.4248, 0, 0], ["Mg", "3g", 0.749, 0, 0.5], ["Rh", "2d", "1/3", "2/3", 0.5], ["Al", "1a", 0, 0, 0]], "relaxed_in": "r²SCAN", "starting_structure": "a calculated one from the Open Quantum Materials Database"}, "ground_state": {"method": "r²SCAN", "program": "dft", "energy_above_hull_meV_per_atom": 93, "magnetic_order": "none"}, "notes_on_the_results": {"notes": ["The gradients are for atoms at rest. Vzz is the tensor's principal value of largest size, in 10²¹ V/m², and η its asymmetry. C_Q is the size of eQVzz/h, for ²⁷Al, which has spin 5/2 and Q = +146.6 mb (Stone, IAEA, INDC(NDS)-0833, 2021). None is given as a value, since a gradient at Al didn't settle.", "The gradient at Al didn't settle, since its Vzz of about +0.11 changes by 0.27 on a coarser mesh of k-points.", "Vzz at other sites: Y +4.25 (with η = 0.98, so of unsure sign), Mg −0.40, Rh +5.28.", "At another element's site that isn't called unsure, a coarser mesh of k-points may change the gradient by up to a quarter, or by 0.04 × 10²¹ V/m² where it is small."]}, "run_times": {"this_property": ["r²SCAN single point with electric field gradients (9 atoms, 2,420 k-points): 15 s on 16 vCPUs (AMD EPYC).", "r²SCAN single point with electric field gradients (9 atoms, 1,215 k-points): 26 s on 4 vCPUs (AMD EPYC).", "Together these used 5.7 vCPU-minutes."]}}